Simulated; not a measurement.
{"formula": "RhSe2", "space_group": "Pa-3", "property": "relaxed structure and ground state", "method": {"name": "rev-vdW-DF2", "program": "VASP 6.6.1", "in_general": "The crystal is relaxed with density functional theory in VASP, a plane-wave PAW code, using rev-vdW-DF2, a nonlocal van der Waals functional, with spin. DFT starts from a learned potential's guess (PET-MAD or PET-OMat) where that lies near the starting structure, and from the starting structure too where the guess goes far. A few collinear magnetic orders are tried wherever a moment survives, and the relaxation keeps the starting symmetry unless such an order lowers it. All this is at 0 K, for perfectly ordered crystals, without zero-point energy, spin–orbit coupling or a Hubbard U. VASP gives the energies, forces and stresses, and our own optimiser moves the atoms and the cell, with the stress corrected for the finite cutoff."}, "structure": {"cell": {"a": 6.057}, "sites": [["Rh", "4a", 0, 0, 0], ["Se", "8c", 0.3759, 0.3759, 0.3759]], "relaxed_in": "rev-vdW-DF2", "starting_structure": "a calculated one from the Materials Project", "before_relaxation": {"space_group": "Pa-3", "cell": {"a": 6.05}, "sites": [["Rh", "4a", 0, 0, 0], ["Se", "8c", 0.3773, 0.3773, 0.3773]]}}, "values": {"volume_Å3_per_atom": 18.52, "density_g_per_cm3": 7.8, "formation_energy_eV_per_atom": -0.42, "band_gap_eV": 0.0, "magnetic_order": "none"}, "notes_on_the_results": {"notes": ["Relaxed RhSe₂: space group Pa-3, 12 atoms in the primitive cell, 18.52 Å³ per atom, 7.80 g/cm³", "Neighbours: Rh has 6 Se at 2.51 Å [RhSe₆ octahedron, angles 85 to 95°]. Se has 3 Rh at 2.51 Å and 1 Se at 2.60 Å.", "Formation energy: −0.420 eV per atom, from fcc Rh (space group Fm-3m) and trigonal Se (space group P3_121).", "Magnetism: no moments. No lower state came from starting with parallel spins.", "Band gap (rev-vdW-DF2): none, so it is a metal. The density of states at the Fermi level, averaged over about 0.1 eV, is 0.80 per eV per atom."]}, "run_times": {"this_calculation": ["VASP, rev-vdW-DF2 single point, 4 runs (12 atoms): from 29 s (3×3×3 k-mesh, spin-polarised, light settings) to 70 s (108 k-points, spin-polarised, light settings) on 16 vCPUs (AMD EPYC), summing to 3.3 min.", "The learned potential PET-OMat, finite-difference Hessian to precondition DFT's relaxation (12 atoms): 8 s on 4 vCPUs (AMD EPYC).", "VASP, rev-vdW-DF2 relaxation (12 atoms, 5×5×5 k-mesh, 3 steps): 1.8 min on 16 vCPUs (AMD EPYC).", "VASP, rev-vdW-DF2 single point with band energies (12 atoms, 250 k-points, bands at 35 k-points): 89 s on 16 vCPUs (AMD EPYC).", "Together these used 1.8 vCPU-hours."]}}